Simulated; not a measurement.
{"formula": "CsLiCe2S4", "space_group": "Cmcm", "property": "relaxed structure and formation energy", "method": {"name": "r²SCAN+rVV10", "program": "dft", "known_error": "On compounds with a large volume per atom in our tests, it missed measured formation enthalpies by 0.06 eV per atom and volumes by 1.7% on average. Its competing phases and elements may have used any of our builds. Put on one zero, their energies agreed within 0.13 meV per atom in nine of ten, but about one magnetic run in fifty ended in another state."}, "notes": ["A learned potential took the relaxation's first steps, and DFT finished it. No distortion of lower symmetry was looked for, except any that an order of spins or orbitals brings, so the crystal may be unstable against one.", "The hull is built from a list of measured and predicted phases of these elements, in the same method. Most of those were relaxed by a learned potential and then loosely by DFT, which in a few left the potential's cell as it was.", "A label such as S1 counts that element's sites, in the structure's order.", "The formation energy is relative to bcc Cs, bcc Li, fcc Ce and orthorhombic S₈.", "Our list of phases has no other structure of this formula, so none was compared.", "r²SCAN leaves the 4f electron of trivalent Ce at the Fermi level, which can make an insulator a metal. A partly filled 4f shell has several states in r²SCAN, and a calculation can end in one that is up to 0.1 eV per atom above the lowest.", "Beside the open 4f shell of trivalent Ce, Eu or Yb, the gap in r²SCAN+rVV10 usually opens at the 4f levels, and was 4 to 8 times too narrow in our tests on five oxides.", "r²SCAN+rVV10 can choose the wrong magnetic order, or give one to a crystal that really has none.", "The moment on Ce is the spin alone, without the orbital moment, which opposes the spin and is usually larger."], "caution": "Some of these results are doubtful; see the notes after them.", "structure": {"cell": {"a": 4.222, "b": 14.245, "c": 14.386}, "sites": [["Cs", "4c", 0, 0.1047, 0.25], ["Li", "4c", 0, 0.8285, 0.25], ["Ce", "8f", 0, 0.3664, 0.0588], ["S", "4a", 0, 0, 0], ["S", "4c", 0, 0.4115, 0.25], ["S", "8f", 0, 0.2572, 0.6058]], "relaxed_in": "r²SCAN+rVV10", "before_relaxation": {"source": "a calculated one from the Alexandria database", "space_group": "Cmcm", "cell": {"a": 4.213, "b": 14.23, "c": 14.39}, "sites": [["Cs", "4c", 0, 0.1051, 0.25], ["Li", "4c", 0, 0.8286, 0.25], ["Ce", "8f", 0, 0.3681, 0.0577], ["S", "4a", 0, 0, 0], ["S", "4c", 0, 0.4111, 0.25], ["S", "8f", 0, 0.2557, 0.6039]]}}, "values": {"formation_energy_eV_per_atom": -2.115, "energy_above_hull_meV_per_atom": 0, "cohesive_energy_eV_per_atom": 5.04, "band_gap_eV": 0.5, "gap_is_direct": false, "least_direct_gap_eV": 0.56, "density_g_per_cm3": 4.21, "volume_Å3_per_atom": 27.04, "magnetic_order": "antiferromagnetic", "kind_of_order_is_decided_in_this_method": false, "net_moment_μB_per_formula_unit": 0.0, "dimensions_of_bonding": 3, "is_polar": false, "nearest_neighbours_Å": {"Li–S": 2.41, "Ce–S": 2.82, "Cs–S": 3.47}, "neighbours": {"Cs": "8 S (2 at 3.47, 4 at 3.55 and 2 at 3.89 Å) and 3 Li (2 at 3.82 and 1 at 3.93 Å) [1 more S at 4.37 Å]", "Li": "4 S (2 at 2.41 and 2 at 2.42 Å) [LiS₄ tetrahedron, angles 104 to 121°]", "Ce": "6 S (1 at 2.82, 3 at 2.83 and 2 at 2.97 Å) [CeS₆ octahedron, angles 82 to 98°]", "S1": "4 Ce at 2.97 Å and 2 Cs at 3.89 Å", "S2": "2 Li at 2.42 Å (121° apart), 2 Ce at 2.82 Å and 2 Cs at 3.47 Å", "S3": "1 Li at 2.41 Å, 3 Ce at 2.83 Å and 2 Cs at 3.55 Å"}, "shortest_distances_of_other_pairs_Å": {"Li–Ce": 3.51}, "lowest_mixture_of_other_formulas": [{"formula": "LiCeS2", "space_group": "Pnma", "share_of_atoms": 0.5, "formation_energy_eV_per_atom": -2.082, "structure_is_by_analogy": true}, {"formula": "CsCeS2", "space_group": "P6_3/mmc", "share_of_atoms": 0.5, "formation_energy_eV_per_atom": -2.132, "structure_is_by_analogy": true}], "energy_above_that_mixture_meV_per_atom": -9}, "notes_on_the_results": {"notes": ["Through its 4 S, Li shares edges with 4 Ce, and corners with 2 Li (Li–S–Li 121°) and 2 Ce. Through its 6 S, Ce shares edges with 2 Li and 5 Ce, and corners with 1 Li and 3 Ce (Ce–S–Ce 154 to 180°). That count leaves out Cs.", "The relaxed crystal is itself among the listed phases, one from Alexandria.", "The magnetic order is undecided, since the states that were compared may fill their orbitals differently.", "The band gap is indirect, from the zone-boundary point k = (0.5, 0.5, 0) to the zone-boundary point k = (0, 1, 0). The least direct gap lies at the zone-boundary point k = (0, 1, 0). Here k is in the reciprocal axes of the conventional cell."]}, "run_times": {"relaxation_and_ground_state": ["The learned potential PET-MAD, first guess at the structure, which DFT may not use (16 atoms): 14 s on 4 vCPUs (AMD EPYC).", "r²SCAN+rVV10 single point (16 atoms, 24 k-points, spin-polarised): 59 s on 4 vCPUs (Intel Xeon).", "r²SCAN+rVV10 single point (16 atoms, 96 k-points, light settings): 10 s on 16 vCPUs (Intel Xeon).", "r²SCAN+rVV10 relaxation, with its SCF unconverged, 2 runs (16 atoms, 48 k-points, spin-polarised): 67 to 99 s each on 16 vCPUs (AMD EPYC).", "r²SCAN+rVV10 relaxation, 3 runs (16 atoms, spin-polarised): from 6.3 min (48 k-points, 2 steps) to 11 min (48 k-points, 6 steps) on 16 vCPUs (Intel Xeon), summing to 25 min.", "r²SCAN+rVV10 single point, 16 runs (spin-polarised): from 29 s (16 atoms, 96 k-points, light settings) to 9.8 min (16 atoms, 96 k-points) on 16 vCPUs, summing to 50 min.", "r²SCAN+rVV10 single point with band energies, 2 runs (16 atoms, 96 k-points, spin-polarised): 7.9 min (bands at 84 k-points) and 8.9 min (bands at 18 k-points) on 16 vCPUs (Intel Xeon).", "Together these used 25 vCPU-hours."]}}